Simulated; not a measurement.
{"material": "amorphous As₈Se₉₂", "family": "selector and phase-change alloys", "design": {"base": "Se", "second": "As", "second_percent": 8, "third": null, "third_percent": 0, "fourth": null, "fourth_percent": 0}, "nominal_atomic_percent": {"As": 8.0, "Se": 92.0}, "method": "One cell of this glass, which learned potentials quenched from the melt and DFT then relaxed. One cell's values scatter about the glass's. The melts were cooled under a load, which was chosen to bring six trial glasses near their measured densities. So fast a quench leaves more disorder than a real glass has, and the composition may really crystallise or unmix. VASP then calculated the cells in r²SCAN+rVV10 at one k-point, without spin. A cell counts as relaxed if no force is over 0.15 eV/Å. A learned potential proposes how the ions follow a strain or a field, and directions in which it slides are pinned. That can leave one cell's modulus a fifth too high. The moduli are Voigt's averages, an upper bound. Neighbours are counted within 0.4 Å of the sum of their covalent radii but not across four-membered rings, and their means are over the atoms. The mean bond length averages each kind of bond's median. The formation energy is from the elements' crystals and molecules, whose runs had their own cutoff and k-meshes, with no correction. The electrons' responses are plain r²SCAN's. The spectrum is of independent electrons on a finer mesh, with the empty bands raised by HSE06's shift. Tauc's line is fitted where α is 100,000 to 400,000 per cm. The index is at 1550 nm, from that spectrum alone. The index leaves out the defects' absorption, below the Tauc gap or under 0.25 eV in r²SCAN. A nearly gapless cell's index can be a fifth from the others'.", "check_against_measurements": {"summary": "Against measurements on chalcogenide films and glasses, this method's mean error, and its root-mean-square error in a change, were: density 3% low and 4% (32 cases, and 1 with no value); Young's modulus 14% low and 20% (32 cases); index 7% high and 11% (18 cases); dielectric constant κ 4% high and 24% (8 cases, and 2 with no value); Tauc gap 22% low and 29% (27 cases). Over amorphous materials of all sorts, they were 1% high and 2% for 50 bond lengths, and 1% high and 13% for 53 coordination numbers. Between like materials the Tauc gap did no better than predicting no change. There were too few cases to judge dielectric constant κ. No formation energy or thermal conductivity was compared.", "properties": {"density": {"bar": "met", "least_change_taken_as_resolved": "10%"}, "Young's modulus": {"bar": "missed, with an error in a change of 20%, against a bar of 13% and 44% for predicting no change", "least_change_taken_as_resolved": "22%"}, "refractive index": {"bar": "missed, with an error in a change of 11%, against a bar of 3.5% and 22% for predicting no change", "least_change_taken_as_resolved": "13%"}, "mean bond length": {"bar": "missed, with an error in a change of 2.7% among films, against a bar of 2% and 22% for predicting no change", "least_change_taken_as_resolved": "4%"}, "mean coordination number": {"bar": "missed, with an error in a change of 13% (15% among films), against a bar of 10% and 69% for predicting no change", "least_change_taken_as_resolved": "17%"}}, "failed": {"Tauc gap, between like materials": "an error in a change of 29%, against a bar of 9% and 24% for predicting no change"}}, "atoms_in_the_cell": {"As": 8, "Se": 92}, "density_g_per_cm3": 4.156, "youngs_modulus_gpa": 8.838, "mean_coordination": 2.08, "mean_bond_length_angstrom": 2.374, "formation_energy_ev_per_atom": 0.067, "static_dielectric_constant": 8.372, "refractive_index": 2.623, "tauc_gap_ev": 1.513, "bulk_modulus_gpa": 9.322, "shear_modulus_gpa": 3.293, "electronic_dielectric_constant": 6.721, "hse06_gap_between_levels_at_gamma_ev": 1.896, "failures": [], "structure_from_the_learned_potential": {"cubic_cell_side_angstrom": 14.518, "positions_angstrom": {"As": [[8.581, 4.938, 3.26], [7.321, 11.127, 12.625], [1.883, 9.937, 4.716], [13.011, 9.909, 11.308], [11.412, 4.244, 3.809], [9.37, 8.7, 10.499], [7.788, 11.177, 2.623], [11.416, 3.16, 9.156]], "Se": [[2.527, 1.325, 9.948], [7.265, 14.009, 10.007], [0.686, 14.463, 9.406], [6.594, 7.678, 1.985], [8.63, 2.924, 7.291], [13.172, 11.243, 4.261], [12.054, 8.949, 6.938], [5.276, 5.052, 6.77], [3.892, 12.831, 13.136], [11.008, 9.624, 2.454], [11.717, 11.705, 12.253], [5.779, 11.871, 1.49], [14.266, 6.848, 9.309], [3.881, 2.33, 4.962], [11.522, 0.085, 3.902], [7.442, 2.899, 3.81], [7.835, 14.458, 7.734], [2.341, 5.45, 13.548], [4.394, 0.888, 3.245], [3.138, 3.654, 0.405], [6.627, 10.168, 4.532], [2.134, 0.527, 2.505], [1.821, 12.776, 14.162], [12.06, 7.475, 8.742], [2.246, 3.928, 2.529], [5.387, 6.527, 0.267], [13.811, 3.118, 9.566], [6.569, 6.187, 3.736], [5.71, 10.772, 9.214], [12.077, 6.295, 2.655], [13.289, 13.278, 3.134], [8.96, 12.139, 14.104], [1.21, 11.217, 10.895], [7.751, 14.168, 14.165], [9.044, 1.919, 5.193], [0.106, 9.126, 12.895], [12.874, 12.731, 14.15], [10.684, 7.833, 3.91], [6.268, 4.362, 0.623], [4.323, 12.147, 5.442], [2.364, 9.304, 10.164], [11.468, 5.108, 6.063], [13.602, 3.2, 4.069], [3.691, 9.063, 3.361], [8.594, 8.25, 6.955], [2.58, 13.683, 6.04], [1.658, 12.426, 8.835], [11.579, 0.178, 7.564], [5.662, 2.774, 9.681], [2.395, 6.28, 5.332], [7.225, 5.51, 11.742], [0.741, 8.035, 1.55], [0.799, 4.516, 12.117], [5.02, 7.332, 7.198], [0.713, 7.922, 5.416], [0.128, 4.843, 8.194], [6.918, 7.783, 8.524], [8.257, 10.449, 6.234], [9.658, 14.303, 2.481], [12.38, 11.125, 7.791], [3.766, 0.92, 6.922], [2.099, 12.778, 1.998], [8.783, 5.085, 10.138], [5.851, 10.201, 14.38], [10.644, 4.028, 11.268], [13.768, 9.512, 0.573], [9.085, 1.182, 12.96], [11.284, 0.864, 9.805], [9.731, 9.066, 0.529], [12.81, 0.438, 13.456], [9.921, 10.872, 10.068], [14.01, 4.523, 0.947], [14.208, 11.653, 6.369], [4.46, 0.609, 13.071], [10.934, 7.318, 14.01], [9.765, 13.209, 7.367], [9.173, 5.12, 6.566], [11.476, 7.886, 11.794], [5.176, 13.041, 9.661], [13.202, 4.718, 13.332], [3.099, 6.15, 3.111], [10.918, 1.544, 14.385], [7.921, 8.811, 12.459], [2.761, 9.252, 1.221], [8.016, 13.242, 3.817], [4.034, 3.993, 8.458], [2.516, 1.63, 12.296], [5.82, 3.544, 11.849], [4.581, 9.569, 10.89], [13.53, 2.331, 1.899], [3.452, 10.257, 6.516], [8.559, 4.815, 0.838]]}}, "structure_relaxed_by_dft": {"cubic_cell_side_angstrom": 14.648, "positions_angstrom": {"As": [[8.647, 5.048, 3.203], [7.399, 11.255, 12.854], [1.933, 9.975, 4.906], [13.064, 9.996, 11.425], [11.467, 4.312, 3.772], [9.445, 8.807, 10.641], [7.825, 11.222, 2.693], [11.534, 3.079, 9.169]], "Se": [[2.539, 1.44, 10.109], [7.445, 14.125, 10.141], [0.754, 14.631, 9.584], [6.551, 7.757, 2.05], [8.709, 2.957, 7.207], [13.281, 11.214, 4.316], [12.093, 8.868, 7.005], [5.449, 5.071, 6.697], [3.977, 12.98, 13.252], [11.085, 9.767, 2.45], [11.78, 11.814, 12.32], [5.799, 11.93, 1.551], [14.29, 6.859, 9.472], [4.128, 2.233, 5.049], [11.701, 14.637, 3.925], [7.571, 2.941, 3.746], [7.952, 14.592, 7.847], [2.364, 5.487, 13.769], [4.483, 0.734, 3.358], [3.173, 3.681, 0.48], [6.651, 10.348, 4.661], [2.25, 0.563, 2.449], [1.91, 12.899, 14.286], [12.087, 7.424, 8.845], [2.189, 3.903, 2.557], [5.549, 6.666, 0.157], [13.917, 3.151, 9.656], [6.472, 6.056, 3.616], [5.734, 10.967, 9.338], [12.0, 6.416, 2.606], [13.438, 13.245, 3.193], [9.026, 12.244, 14.353], [1.259, 11.403, 10.977], [7.891, 14.314, 14.295], [9.157, 1.93, 5.115], [0.066, 9.344, 13.027], [12.98, 12.818, 14.245], [10.668, 7.994, 3.895], [6.397, 4.482, 0.479], [4.18, 12.289, 5.538], [2.437, 9.468, 10.353], [11.455, 5.222, 6.033], [13.702, 3.352, 4.023], [3.686, 9.053, 3.515], [8.598, 8.359, 7.046], [2.436, 13.845, 6.051], [1.745, 12.623, 8.943], [11.761, 0.005, 7.781], [5.976, 2.813, 9.7], [2.367, 6.284, 5.397], [7.417, 5.563, 11.824], [0.702, 8.122, 1.562], [0.905, 4.559, 12.257], [5.012, 7.337, 7.151], [0.715, 7.939, 5.52], [0.052, 4.887, 8.288], [6.836, 7.904, 8.534], [8.305, 10.558, 6.344], [9.82, 14.38, 2.524], [12.414, 11.076, 7.834], [3.641, 0.898, 7.031], [2.12, 12.915, 1.995], [8.871, 5.23, 10.111], [5.854, 10.284, 14.558], [10.762, 4.162, 11.176], [13.88, 9.618, 0.615], [9.25, 1.082, 12.991], [11.44, 0.815, 9.971], [9.776, 9.169, 0.55], [12.964, 0.401, 13.562], [10.04, 10.946, 10.116], [13.994, 4.679, 0.901], [14.262, 11.611, 6.458], [4.569, 0.629, 13.162], [11.023, 7.451, 14.189], [9.846, 13.292, 7.483], [9.161, 5.18, 6.525], [11.53, 7.998, 11.946], [5.311, 13.254, 9.869], [13.374, 4.786, 13.363], [3.048, 6.113, 3.159], [11.068, 1.516, 14.439], [7.956, 8.934, 12.575], [2.708, 9.465, 1.44], [8.18, 13.299, 3.852], [4.312, 3.87, 8.358], [2.629, 1.709, 12.455], [5.933, 3.614, 11.847], [4.659, 9.768, 11.055], [13.59, 2.445, 1.882], [3.477, 10.39, 6.734], [8.687, 4.902, 0.763]]}}, "run_times": ["melt and quench on a learned NEP in LAMMPS, and an anneal on PET-MAD-S 1.6, 6 runs (100 atoms): 980 to 1,199 s each on 4 vCPUs (AMD EPYC, Intel Xeon).", "r²SCAN+rVV10 relaxation in VASP, 6 runs (100 atoms): 389 to 2,600 s each on 16 vCPUs (AMD EPYC, Intel Xeon).", "r²SCAN response to a field in VASP, 4 runs (100 atoms): 1,420 to 2,636 s each on 16 vCPUs (AMD EPYC, Intel Xeon).", "r²SCAN+rVV10 force constants in VASP, 4 runs (100 atoms): 351 to 512 s each on 16 vCPUs (AMD EPYC).", "r²SCAN+rVV10 elastic constants in VASP, 6 runs (100 atoms): 729 to 1,267 s each on 16 vCPUs (AMD EPYC).", "HSE06 levels in VASP, 4 runs (100 atoms): 146 to 219 s each on 16 vCPUs (AMD EPYC).", "r²SCAN optical spectrum in VASP, 4 runs (100 atoms): 452 to 950 s each on 16 vCPUs (AMD EPYC, Intel Xeon)."]}